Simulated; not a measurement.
{"formula": "Ba8Pd5Ag", "space_group": "I-4", "property": "relaxed structure and formation energy", "method": {"name": "r²SCAN", "program": "dft", "known_error": "On alloys and other crystals with few anions or none in our tests, it missed measured formation enthalpies by 0.05 eV per atom and volumes by 1.5% on average. Its competing phases and elements may have used any of our builds. Put on one zero, their energies agreed within 0.13 meV per atom in nine of ten, but about one magnetic run in fifty ended in another state."}, "notes": ["A learned potential took the relaxation's first steps, and DFT finished it. No distortion of lower symmetry was looked for, except any that an order of spins or orbitals brings, so the crystal may be unstable against one.", "The hull is built from a list of measured and predicted phases of these elements, in the same method. Most of those were relaxed by a learned potential and then loosely by DFT, which in a few left the potential's cell as it was.", "In our tests the cohesive energies of 22 transition metals missed by 0.4 eV per atom on average, and a compound carries its elements' errors in proportion.", "The states at the Fermi level are averaged over about 0.1 eV.", "A label such as Ba1 counts that element's sites, in the structure's order.", "The formation energy is relative to bcc Ba, fcc Pd (ferromagnetic in r²SCAN, unlike the real metal; the moments lower that metal by about 10 meV per Pd atom) and fcc Ag.", "Our list of phases has no other structure of this formula, so none was compared."], "structure": {"cell": {"a": 9.928, "c": 9.823}, "sites": [["Ba", "8g", 0.06, 0.3078, 0.9331], ["Ba", "8g", 0.0669, 0.1794, 0.3167], ["Pd", "2a", 0, 0, 0], ["Pd", "8g", 0.1295, 0.2473, 0.6253], ["Ag", "2c", 0, 0.5, 0.25]], "relaxed_in": "r²SCAN", "before_relaxation": {"source": "a calculated one from the Alexandria database", "space_group": "I-4", "cell": {"a": 10.028, "c": 9.934}, "sites": [["Ba", "8g", 0.0612, 0.3088, 0.9338], ["Ba", "8g", 0.067, 0.179, 0.3153], ["Pd", "2a", 0, 0, 0], ["Pd", "8g", 0.1299, 0.2476, 0.6248], ["Ag", "2c", 0, 0.5, 0.25]]}}, "values": {"formation_energy_eV_per_atom": -0.458, "energy_above_hull_meV_per_atom": 27, "cohesive_energy_eV_per_atom": 3.29, "band_gap_eV": 0.0, "states_at_fermi_level_per_eV_per_atom": 0.66, "unenhanced_sommerfeld_coefficient_mJ_per_K2_per_mol_of_atoms": 1.56, "density_g_per_cm3": 5.96, "volume_Å3_per_atom": 34.58, "magnetic_order": "none", "dimensions_of_bonding": 3, "is_polar": false, "nearest_neighbours_Å": {"Ba–Pd": 3.16, "Ba–Ag": 3.32}, "neighbours": {"Ba1": "5 Pd (3 at 3.16 to 3.22 and 2 at 3.66 to 3.77 Å), 1 Ag at 3.70 Å and 3 Ba (1 at 3.88, 1 at 3.98 and 1 at 4.00 Å)", "Ba2": "5 Pd (2 at 3.17 to 3.21 and 3 at 3.60 to 3.65 Å), 1 Ag at 3.32 Å and 3 Ba (1 at 3.80, 1 at 3.88 and 1 at 3.98 Å)", "Pd1": "8 Ba (4 at 3.18 and 4 at 3.65 Å)", "Pd2": "8 Ba at 3.16 to 3.77 Å", "Ag": "8 Ba (4 at 3.32 and 4 at 3.70 Å)"}, "lowest_mixture_of_other_formulas": [{"formula": "BaPd", "space_group": "P6_3/mmc", "share_of_atoms": 0.429, "formation_energy_eV_per_atom": -0.589, "structure_is_from": "the Materials Project"}, {"formula": "Ba2Pd", "space_group": "R3m", "share_of_atoms": 0.429, "formation_energy_eV_per_atom": -0.452, "structure_is_from": "OQMD"}, {"formula": "BaAg", "space_group": "Pnma", "share_of_atoms": 0.143, "formation_energy_eV_per_atom": -0.267, "structure_is_from": "the Materials Project"}], "energy_above_that_mixture_meV_per_atom": 27}, "notes_on_the_results": {"notes": ["No lower state came from starting with parallel spins."]}, "run_times": {"relaxation_and_ground_state": ["The learned potential PET-MAD, first guess at the structure, which DFT may not use (14 atoms): 12 s on 4 vCPUs (AMD EPYC).", "r²SCAN single point, 4 runs (14 atoms): from 39 s (4×4×4 k-mesh, light settings) to 83 s (4×4×4 k-mesh, spin-polarised, light settings) on 4 vCPUs (Intel Xeon), summing to 4.4 min.", "r²SCAN single point (14 atoms, 192 k-points): 14 s on 16 vCPUs (AMD EPYC).", "r²SCAN relaxation (14 atoms, 96 k-points, 5 steps): 13 s on 16 vCPUs (AMD EPYC).", "r²SCAN single point with band energies (14 atoms, 96 k-points, bands at 89 k-points): 19 s on 16 vCPUs (AMD EPYC).", "Together these used 31 vCPU-minutes."]}}